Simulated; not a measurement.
{"material": "amorphous Ge₄₂Si₁₄Te₂₇Se₁₇", "nominal_atomic_percent": {"Ge": 42.0, "Se": 17.0, "Si": 14.0, "Te": 27.0}, "how_its_cells_were_made": "A learned potential (a NEP) cooled 6 melts of about 100 atoms (starting temperature 1200 K) at 0.7 K/ps, under 0.3 GPa, and another, PET-MAD, annealed them. VASP, in r²SCAN+rVV10 without spin, then relaxed each glass's atoms and volume at 0 K. The melts were cooled under a load, which was chosen to bring six trial glasses near their measured densities. So fast a quench leaves more disorder than a real glass has, and the composition may really crystallise or unmix.", "cells": 6, "density": {"method": "The volume that VASP's r²SCAN+rVV10 gave after the learned potential's quench.", "known_error": "It was about 4% under the measured density in 32 chalcogenide glasses and films.", "g_per_cm3": 4.75}, "thermal_conductivity": {"method": "Calculated by the harmonic theory of Allen and Feldman, in r²SCAN+rVV10 without spin, by our plane-wave PAW DFT code. That relaxed each cell's atoms again at its volume, to 0.003 eV/Å, and found its force constants by perturbation theory, at 300 eV and Γ. They were interpolated to 4×4×4 wavevectors, with the long-ranged forces of the Born charges. Those forces are left out in cells 1, 2 and 4, where the filled and empty levels at that k-point, which may be a defect's, lie within 0.5 eV, and the levels there are smeared by 0.05 eV. A mode's diffusivity sums its couplings to the others by the heat flux, and we gave that sum's delta function a Gaussian's standard deviation of 0.42 to 0.45 meV, which is four spacings of the lower half of the modes. The modes have Bose–Einstein statistics, and the structure is frozen at every temperature. Anharmonicity, the long free paths of sound waves, any electrons' heat and a film's interfaces are left out.", "known_error": "It usually reads low, and it failed its check on changes. For about 35 chalcogenide glasses and films at room temperature, it gave a median of about 0.75 of the measured value, and 0.6 to 1.15 for eight in ten. Most bulk selenides read about 0.7, as did Ge₂Sb₂Te₅, the best-measured film, while one laboratory's films and two Te-rich glasses mostly read high. It followed the changes among bulk Ge–Ga–Se glasses, but among like tellurides it did worse than assuming none. Other temperatures are unchecked, and many such glasses soften or crystallise below 600 K.", "numerical_tests": "In tests on about ten chalcogenide cells, another k-point moved the value at 300 K by up to 4%, and the recommended 500 eV by about 1% at most. Leaving out the Born charges' forces lowered it by 2 to 6%. VASP's force constants, with our own sum, gave 7% more in one cell. Twice the atoms moved GeSe₂'s by −1 ± 3%.", "at_300_k_w_per_m_k": 0.168, "its_standard_error_over_the_cells": 0.004, "by_cell_at_300_k_w_per_m_k": {"1": 0.172, "2": 0.167, "3": 0.153, "4": 0.164, "5": 0.17, "6": 0.182}, "thermal_diffusivity_at_300_k_mm2_per_s": 0.125, "by_temperature_w_per_m_k": {"100 K": 0.151, "150 K": 0.161, "200 K": 0.165, "250 K": 0.167, "300 K": 0.168, "400 K": 0.169, "500 K": 0.17, "600 K": 0.17}}, "minimum_thermal_conductivity": {"method": "Cahill and Pohl's formula, for comparison, with the speeds of sound from Voigt's averages of VASP's r²SCAN+rVV10 elastic constants. For those a learned potential proposed how the ions follow a strain.", "known_error": "It reads high. For about 35 chalcogenides, the value at 300 K was a median 1.3 times the measured one, and 1.1 to 2.1 for eight in ten. Such cells' Young's moduli average about 14% under the measured ones, so the speeds are probably a little low.", "longitudinal_and_transverse_speeds_km_per_s": [2.97, 1.68], "at_300_k_w_per_m_k": 0.37, "at_high_temperature_w_per_m_k": 0.37}, "thermodynamics": {"method": "Our harmonic sums over the same r²SCAN+rVV10 modes of our DFT code, at constant volume.", "known_error": "They weren't checked against measurements. They leave out anharmonicity, expansion, the glass transition and the configurational entropy.", "heat_capacity_j_per_g_k": {"100 K": 0.2, "150 K": 0.241, "200 K": 0.263, "250 K": 0.275, "300 K": 0.283, "400 K": 0.291, "500 K": 0.295, "600 K": 0.298}, "vibrational_entropy_at_300_k_j_per_k_and_mole_of_atoms": 38.7, "zero_point_energy_mev_per_atom": 30.0}, "vibrations": {"method": "Our sums over the same harmonic r²SCAN+rVV10 modes and Allen–Feldman diffusivities of our DFT code, with the cells pooled. A participation ratio is 1 where all atoms share a mode's energy equally.", "known_error": "They weren't checked against measurements. In four cells of various glasses, VASP's wavenumbers agreed within about 5 cm⁻¹ (root mean square). So small a cell describes the lowest band poorly, and overstates a localised mode's participation ratio.", "columns": ["per cent of the modes", "their mean diffusivity in mm²/s", "per cent of the conductivity at 300 K", "their mean participation ratio at Γ", "per cent of the infrared intensity at Γ, by the Born charges of cells 3, 5 and 6"], "by_wavenumber_per_cm": {"0 to 50": [12.5, 0.341, 36.5, 0.32, 2.5], "50 to 100": [27.8, 0.187, 44.1, 0.42, 8.7], "100 to 150": [14.3, 0.088, 10.5, 0.3, 13.5], "150 to 200": [13.2, 0.047, 5.0, 0.2, 15.0], "200 to 250": [13.1, 0.027, 2.8, 0.13, 14.4], "250 to 300": [6.7, 0.012, 0.6, 0.09, 5.2], "300 to 350": [2.7, 0.005, 0.1, 0.03, 8.2], "350 to 400": [5.0, 0.008, 0.3, 0.04, 15.3], "400 to 450": [3.6, 0.006, 0.1, 0.03, 15.5], "450 to 500": [1.1, 0.001, 0.0, 0.03, 1.5], "500 to 550": [0.1, 0.0, 0.0, 0.02, 0.0]}}, "dielectric_response": {"method": "Perturbation theory in r²SCAN+rVV10 by our DFT code, on one shifted k-point, with the ions' part from the harmonic modes at Γ. One soft mode can dominate that part in a cell, so these are medians over cells 3, 5 and 6.", "known_error": "These weren't checked against measurements, and defect levels in a quenched cell's gap can inflate them. In 99 chalcogenide cells the electronic constant was a median 6% above that of a method in VASP, and the static one 9%. In cells 3, 5 and 6, the program warned that the k-points may be too few for this response.", "electronic_dielectric_constant": 13.2, "static_dielectric_constant": 18.1, "mean_born_charges_e": {"Ge": 1.15, "Se": -1.92, "Si": 1.61, "Te": -1.4}}, "run_times": ["r²SCAN+rVV10 relaxation, perturbation theory and Allen–Feldman sums in our DFT code, 3 runs (100 atoms): 779 to 922 s each on 16 vCPUs (AMD EPYC).", "r²SCAN+rVV10 relaxation, perturbation theory with a field and Allen–Feldman sums in our DFT code, 3 runs (100 atoms): 825 to 963 s each on 16 vCPUs (AMD EPYC)."]}